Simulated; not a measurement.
{"formula": "In2WO6", "space_group": "P2/c", "property": "effective masses", "method": {"name": "r²SCAN without spin–orbit coupling or phonons, as the bare bands' conductivity masses, averaged over each edge's carriers at 300 K", "program": "The DFT code and BoltzTraP2 26.3.1", "known_error": "In our tests against HSE06 with spin–orbit coupling, r²SCAN's mean masses were 8% off for the electrons of 12 semiconductors and 13% off for the holes of nine, which were mostly too light."}, "notes": ["A carrier's mass is the harmonic mean over directions.", "The distance to the next band is the least at one k-point, among the states within 0.1 eV of the edge.", "Coordinates of k are in the reciprocal axes of the conventional cell.", "The remaining notes are on the crystal's structure and ground state.", "The gap in r²SCAN is typically 20 to 30% too narrow, by our tests."], "values": {"electron_mass_mₑ": 1.8, "electron_masses_by_direction_mₑ": {"at 12° from [10−1]": 1.0, "at 14° from [101]": 1.9, "along b": 5.7}, "electron_density_of_states_mass_mₑ": 2.3, "effective_density_of_conduction_states_at_300_K_per_cm3": 8.7e+19, "conduction_bottom_at": "zone-boundary point k = (0.5, 0, 0)", "distance_to_the_next_conduction_band_eV": 0.21, "hole_mass_mₑ": 2.2, "hole_masses_by_direction_mₑ": {"along b": 1.2, "normal to the bc plane": 2.6, "along c": 7.5}, "hole_density_of_states_mass_mₑ": 2.3, "effective_density_of_valence_states_at_300_K_per_cm3": 8.8e+19, "valence_top_at": "Γ", "distance_to_the_next_valence_band_eV": 0.0}, "structure": {"cell": {"a": 7.364, "b": 5.119, "c": 11.677, "beta": 97.7}, "sites": [["In", "2e", 0, 0.2087, 0.25], ["In", "2f", 0.5, 0.2808, 0.25], ["In", "4g", 0.2677, 0.2646, 0.8952], ["W", "4g", 0.2352, 0.2301, 0.6036], ["O", "4g", 0.0018, 0.0914, 0.6172], ["O", "4g", 0.1634, 0.3892, 0.4677], ["O", "4g", 0.1919, 0.484, 0.7259], ["O", "4g", 0.2909, 0.0114, 0.2655], ["O", "4g", 0.3416, 0.0656, 0.0556], ["O", "4g", 0.4696, 0.4099, 0.6252]], "relaxed_in": "r²SCAN", "starting_structure": "a calculated one from the Alexandria database"}, "ground_state": {"method": "r²SCAN", "program": "dft", "energy_above_hull_meV_per_atom": 22, "magnetic_order": "none"}, "notes_on_the_results": {"notes": ["The remaining notes are on the crystal's structure and ground state.", "The crystal lies 22 meV per atom above another structure of this formula, one built by analogy with a form of Fe₂WO₆, in space group Pbcn."]}, "run_times": {"this_property": ["r²SCAN single point with band energies, 6 runs (36 atoms, 24 k-points): from 14 s (bands at 35 k-points) to 1.7 min (bands at 265 k-points) on 16 vCPUs (AMD EPYC), summing to 4.6 min.", "BoltzTraP2, band interpolation and Boltzmann transport (36 atoms, 7 bands, 565 irreducible k-points): 17 s on 4 vCPUs (Intel Xeon).", "Together these used 74 vCPU-minutes."]}}